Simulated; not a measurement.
{"formula": "Pd8Ge", "space_group": "I4/mmm", "property": "electric field gradients and quadrupole couplings", "method": {"name": "r²SCAN", "program": "our DFT code", "known_error": "In our tests on 74 crystals, 83 quadrupole couplings of various elements lay typically 10% from the measured ones, and within 25% four times in five, though small ones can be far off."}, "notes": ["The gradients are for atoms at rest. Vzz is the tensor's principal value of largest size. A coupling is the size of eQVzz/h, for the isotope's tabulated quadrupole moment Q (Stone, IAEA, INDC(NDS)-0833, 2021). A site's number counts its element's sites in the structure's order."], "caution": "Some of these results are doubtful; see the notes after them.", "structure": {"cell": {"a": 8.233, "c": 3.933}, "sites": [["Pd", "8h", 0.3361, 0.3361, 0], ["Pd", "8i", 0.3305, 0, 0], ["Ge", "2a", 0, 0, 0]], "relaxed_in": "r²SCAN", "starting_structure": "a calculated one from the Alexandria database"}, "values": {"sites": {"Pd1": {"Vzz_1e21_V_per_m2": -2.31, "asymmetry": 0.5, "isotope": "105Pd", "quadrupole_coupling_size_MHz": 36.9, "highest_NQR_line_MHz": 10.6}, "Pd2": {"Vzz_1e21_V_per_m2": 1.73, "asymmetry": 0.39, "isotope": "105Pd", "quadrupole_coupling_size_MHz": 27.5, "highest_NQR_line_MHz": 8.04}, "Ge": {"Vzz_1e21_V_per_m2": 0.74, "asymmetry": 0.0, "Vzz_axis": "along c", "isotope": "73Ge", "quadrupole_coupling_size_MHz": 3.52, "highest_NQR_line_MHz": 0.587}}}, "ground_state": {"method": "r²SCAN", "program": "our DFT code", "energy_above_hull_meV_per_atom": 42, "magnetic_order": "none"}, "notes_on_the_results": {"notes": ["By Löwdin's projections, Ge's p orbital along the axis of Vzz holds 0.86 electrons, and the two across it 0.88 each on average. These counts move charge from anions to cations, so they compare only between sites with like neighbours, and to about 0.03 electron. In our tests an imbalance of under 0.2 electron followed the gradient poorly.", "The gradient at Pd1 and Pd2 is what is left of large parts that cancel. In our repeats of gradients over 0.3 × 10²¹ V/m² that passed our other checks, our DFT code's and VASP's sizes differed by over a quarter at 3 of 36 sites of Pd and 12 of 55 of Pt.", "At Pd1 and Pd2, a coarser mesh of k-points may change the gradient by up to a quarter, or by 0.04 × 10²¹ V/m² where it is small."]}, "run_times": {"this_property": ["Our DFT code, r²SCAN single point with electric field gradients (9 atoms, 3,000 k-points): 15 s on 16 vCPUs (AMD EPYC).", "Our DFT code, r²SCAN single point with electric field gradients (9 atoms, 1,536 k-points): 35 s on 4 vCPUs (AMD EPYC).", "Our DFT code, r²SCAN single point (9 atoms, 648 k-points): 20 s on 4 vCPUs (AMD EPYC).", "Together these used 7.7 vCPU-minutes."]}}